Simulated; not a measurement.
{"material": "NbO on β-Ga₂O₃(001)", "family": "contacts to zinc oxide and gallium oxide", "design": {"semiconductor": "beta-Ga2O3", "face": "(001)", "contact": "NbO"}, "name": "NbO on β-Ga₂O₃(001)", "semiconductor": "beta-Ga2O3", "semiconductor_face": "(001)", "contact": "NbO", "contact_structure": "relaxed from COD 1010410", "contact_space_group": "Pm-3m", "spin": "none, so any magnetic order is left out", "terminating_element": null, "segregated_element": null, "method": "Periodic cells of alternating semiconductor and contact, each with two interfaces and its own orientation of the contact, which takes the strain. The learned potential PET-MAD chose each cell's endings and arrangement. The DFT code then relaxed all but the semiconductor's middle in r²SCAN (PAW, 480 eV). A barrier joins r²SCAN's Fermi level to the bulk's HSE06 band edges through the electrostatic potential in that middle. It and the interface energy are means of the cell's two interfaces. The interface energy is against the bulk semiconductor and the strained contact, whose strain energy is the learned potential's, at the chemical potentials given, which are in the middle of any range that is left free, and against the pure element for any added atoms. That with no reservoir has each cell at the potentials that favour it least, of those that the two crystals allow. A relaxation has settled once its forces are under 0.12 eV/Å and the next step promises under 0.03 eV, or once they are under 0.35 eV/Å and two steps have gained under 0.03 eV.", "check_against_measurements": {"summary": "This method failed its comparison with measurements on such contacts. Against published electron barriers of 28 contacts on ZnO and β-Ga₂O₃, it was 0.57 eV off (root mean square), and 0.28 eV too low on average. The difference between two contacts was 0.75 eV off, which is worse than the 0.25 eV of predicting none, as it makes barriers vary with the metal far more than measured ones do. Compounds and interface energies are unchecked. That comparison came before the search was made to favour stoichiometric faces, and a rerun of most of its cases was still worse than predicting none. The calculated gaps of ZnO and β-Ga₂O₃ are only 2.50 and 4.19 eV, against a measured 3.35 (as quoted in Allen's thesis, University of Canterbury, 2008) and 4.88 (as quoted by Mock et al., Physical Review B 96, 245205, 2017), so hole barriers are probably too low. So these values are this method's, and aren't known to be a real contact's.", "properties": {}}, "notes": ["every interface is clean and at 0 K; the search lets the outer 3 to 4 Å of each crystal mix, which for a reactive metal can take up most or all of the contact, as that may be only 11 Å thick", "the search is short and can miss the lowest arrangement, and the barriers have no image lowering or band bending", "the k-mesh is shifted to leave out the zone's centre, so states at a band's very edge aren't sampled; a negative barrier means that the Fermi level lies in the band, and its size is rough"], "caution": "Some of these results are doubtful; see the notes after them.", "electron_barrier_eV": 0.19, "hole_barrier_eV": 3.99, "hse06_band_gap_eV": 4.19, "interface_energy_J_per_m2": -2.25, "interface_energy_with_no_reservoir_J_per_m2": 0.74, "values_are": "means over the cells", "cells_without_a_result": 0, "barrier_standard_error_eV": 0.27, "barrier_standard_error_is": "from the 0.27 eV by which such a contact's cells usually scatter", "chemical_potentials_against_the_elements_eV": {"Ga": -2.61, "O": -1.74, "Nb": -2.7}, "cells": [{"contact_face": "(100)", "contact_strains_percent": [2.7, 1.9], "area_angstrom2": 74.5, "formula": "Ga64Nb43O155", "electron_barrier_eV": 0.19, "hole_barrier_eV": 3.99, "interface_energy_J_per_m2": -2.25, "k_mesh": [4, 2, 1], "largest_force_eV_per_angstrom": 0.179, "relaxation_settled": true, "thickest_mixed_layer_angstrom": 1.5, "contact_atoms": 91, "contact_atoms_over_3.6_angstrom_from_the_semiconductors": 59, "structure_from_the_learned_potential": {"lattice_angstrom": [[-6.077, 0.0, 0.0], [0.0, -12.256, 0.0], [-1.586, 4.389, 41.062]], "species": ["O", "O", "O", "Nb", "Nb", "Nb", "Nb", "Nb", "Nb", "O", "O", "O", "Nb", "O", "O", "Nb", "O", "O", "O", "O", "Nb", "O", "O", "Nb", "Nb", "Nb", "O", "O", "O", "O", "O", "O", "O", "O", "Ga", "Ga", "O", "Ga", "O", "Ga", "Ga", "O", "O", "Ga", "Ga", "Ga", "O", "O", "O", "O", "O", "O", "O", "O", "Ga", "Ga", "Ga", "Ga", "O", "O", "O", "O", "Ga", "Ga", "Ga", "Ga", "O", "O", "O", "O", "O", "O", "O", "O", "Ga", "Ga", "Ga", "Ga", "O", "O", "O", "O", "Ga", "Ga", "Ga", "Ga", "O", "O", "O", "O", "O", "O", "O", "O", "Ga", "Ga", "Ga", "Ga", "O", "O", "O", "O", "Ga", "Ga", "Ga", "Ga", "O", "O", "O", "O", "O", "O", "O", "O", "Ga", "Ga", "Ga", "Ga", "O", "O", "O", "O", "Ga", "Ga", "Ga", "Ga", "O", "O", "O", "O", "O", "O", "O", "O", "Ga", "Ga", "Ga", "Ga", "O", "O", "O", "O", "Ga", "Ga", "Ga", "Ga", "O", "O", "O", "O", "O", "O", "O", "O", "Ga", "Ga", "Ga", "Ga", "O", "O", "O", "O", "Ga", "Ga", "Ga", "Ga", "O", "O", "O", "O", "O", "O", "O", "O", "Ga", "Ga", "Ga", "Ga", "O", "O", "Ga", "O", "Ga", "O", "Ga", "Ga", "O", "O", "O", "O", "O", "O", "Nb", "O", "O", "Nb", "Nb", "O", "O", "O", "O", "O", "Nb", "Nb", "O", "O", "O", "O", "O", "Nb", "Nb", "O", "O", "O", "Nb", "Nb", "Nb", "Nb", "Nb", "Nb", "Nb", "Nb", "O", "O", "O", "O", "O", "O", "O", "O", "O", "O", "O", "O", "Nb", "Nb", "Nb", "Nb", "Nb", "Nb", "Nb", "Nb", "Nb", "Nb", "Nb", "Nb", "O", "O", "O", "O", "O", "O", "O", "O", "O", "O", "O", "O", "Nb", "Nb", "Nb", "Nb"], "cartesian_positions_angstrom": [[-3.038, -11.604, -15.881], [-3.038, -2.177, -15.802], [-6.076, -5.153, -15.724], [-1.593, -3.714, -15.713], [-4.483, -3.715, -15.715], [-4.41, -6.513, -15.657], [-1.662, -6.514, -15.653], [-1.427, -0.765, -15.671], [-4.643, -0.763, -15.67], [-6.069, -11.477, -15.653], [-6.072, -8.184, -15.684], [-3.036, -7.99, -15.258], [-6.078, -9.84, -14.711], [-1.585, -9.652, -13.764], [-4.492, -9.649, -13.763], [-3.036, -4.975, -13.654], [-4.603, -3.672, -13.644], [-1.474, -3.671, -13.641], [-1.645, -0.737, -13.636], [-4.431, -0.742, -13.637], [-6.075, -2.252, -13.597], [-4.558, -6.599, -13.564], [-1.517, -6.598, -13.561], [-3.041, -8.338, -13.28], [-6.076, -7.03, -12.251], [-3.036, -0.605, -12.177], [-1.524, -8.194, -11.718], [-4.549, -8.191, -11.716], [-6.083, -2.007, -11.717], [-3.04, -2.315, -11.69], [-1.703, -12.146, -10.869], [-4.373, -12.147, -10.869], [-6.079, -5.923, -10.822], [-3.04, -5.864, -10.731], [-6.076, -2.794, -10.121], [-1.511, -8.983, -10.025], [-6.075, -10.024, -10.046], [-4.562, -8.983, -10.025], [-3.037, -9.946, -9.97], [-3.037, -2.923, -9.938], [-6.077, -11.936, -9.82], [-4.604, -3.81, -9.832], [-1.472, -3.811, -9.831], [-4.461, -5.691, -9.512], [-1.62, -5.69, -9.511], [-3.039, -11.795, -9.394], [-6.076, -1.383, -8.904], [-1.5, -7.577, -8.847], [-4.578, -7.578, -8.847], [-3.038, -1.463, -8.803], [-6.077, -5.536, -8.178], [-4.553, -11.63, -8.171], [-1.524, -11.63, -8.173], [-3.039, -5.518, -8.059], [-6.077, -7.396, -7.412], [-4.562, -1.251, -7.403], [-1.515, -1.251, -7.404], [-3.039, -7.408, -7.366], [-0.001, -9.334, -7.221], [-3.039, -9.335, -7.196], [-4.566, -3.178, -7.148], [-1.512, -3.178, -7.147], [-0.0, -4.201, -6.828], [-1.513, -10.32, -6.813], [-4.565, -10.319, -6.813], [-3.039, -4.146, -6.765], [-4.566, -7.063, -6.272], [-3.039, -0.895, -6.268], [-1.512, -7.062, -6.273], [-0.0, -0.896, -6.28], [-4.56, -10.765, -5.054], [-3.039, -4.655, -5.031], [-1.518, -10.765, -5.054], [-0.0, -4.649, -5.06], [-4.557, -7.505, -4.484], [-3.038, -1.377, -4.484], [-1.519, -7.505, -4.484], [0.0, -1.377, -4.484], [-4.557, -2.371, -4.196], [-3.038, -8.498, -4.196], [-1.519, -2.371, -4.196], [0.0, -8.498, -4.196], [-4.557, -4.28, -3.866], [-3.038, -10.408, -3.866], [-1.519, -4.28, -3.866], [0.0, -10.408, -3.866], [-4.557, -6.171, -3.178], [-3.038, -0.043, -3.178], [-1.519, -6.171, -3.178], [0.0, -0.043, -3.178], [-4.557, -10.242, -2.462], [-3.038, -4.115, -2.462], [-1.519, -10.242, -2.462], [0.0, -4.115, -2.462], [-4.557, -12.133, -1.775], [-3.038, -6.005, -1.775], [-1.519, -12.133, -1.775], [0.0, -6.005, -1.775], [-4.557, -1.787, -1.445], [-3.038, -7.915, -1.445], [-1.519, -1.787, -1.445], [0.0, -7.915, -1.445], [-4.557, -8.908, -1.156], [-3.038, -2.78, -1.156], [-1.519, -8.908, -1.156], [0.0, -2.78, -1.156], [-4.557, -5.652, -0.616], [-3.038, -11.78, -0.616], [-1.519, -5.652, -0.616], [0.0, -11.78, -0.616], [-4.557, -9.376, 0.616], [-3.038, -3.248, 0.616], [-1.519, -9.376, 0.616], [0.0, -3.248, 0.616], [-4.557, -6.119, 1.156], [-3.038, -12.247, 1.156], [-1.519, -6.119, 1.156], [0.0, -12.247, 1.156], [-4.557, -0.985, 1.445], [-3.038, -7.113, 1.445], [-1.519, -0.985, 1.445], [0.0, -7.113, 1.445], [-4.557, -2.894, 1.775], [-3.038, -9.022, 1.775], [-1.519, -2.894, 1.775], [0.0, -9.022, 1.775], [-4.557, -4.785, 2.462], [-3.038, -10.913, 2.462], [-1.519, -4.785, 2.462], [0.0, -10.913, 2.462], [-4.557, -8.857, 3.178], [-3.038, -2.729, 3.178], [-1.519, -8.857, 3.178], [0.0, -2.729, 3.178], [-4.557, -10.747, 3.866], [-3.038, -4.619, 3.866], [-1.519, -10.747, 3.866], [0.0, -4.619, 3.866], [-4.557, -0.401, 4.196], [-3.038, -6.529, 4.196], [-1.519, -0.401, 4.196], [0.0, -6.529, 4.196], [-4.557, -7.522, 4.484], [-3.038, -1.394, 4.484], [-1.519, -7.522, 4.484], [0.0, -1.394, 4.484], [-4.561, -4.258, 5.046], [-3.038, -10.36, 5.034], [-1.514, -4.258, 5.037], [-0.0, -10.362, 5.036], [-4.547, -7.923, 6.296], [-3.05, -1.892, 6.261], [-1.521, -7.921, 6.296], [0.004, -1.839, 6.303], [-1.502, -4.744, 6.776], [-4.566, -4.729, 6.792], [-3.037, -10.85, 6.772], [-0.002, -10.861, 6.777], [-1.521, -11.837, 7.144], [-4.557, -11.824, 7.151], [-6.07, -5.69, 7.213], [-3.036, -5.661, 7.213], [-1.533, -1.508, 7.405], [-3.034, -7.567, 7.43], [-6.072, -7.586, 7.42], [-4.554, -1.491, 7.43], [-6.067, -9.493, 8.077], [-3.031, -9.496, 8.091], [-1.482, -3.432, 8.115], [-4.587, -3.443, 8.175], [-3.039, -1.335, 8.75], [-1.504, -7.429, 8.9], [-4.564, -7.439, 8.906], [-6.048, -1.352, 8.96], [-3.019, -3.394, 9.319], [-1.503, -9.324, 9.407], [-4.553, -9.346, 9.406], [-0.009, -3.226, 9.654], [-1.476, -11.175, 9.839], [-4.537, -11.194, 9.873], [-3.0, -12.18, 9.958], [-3.042, -5.24, 10.088], [-6.056, -12.187, 10.173], [-0.003, -5.159, 10.234], [-4.569, -6.213, 10.332], [-1.516, -6.219, 10.354], [-1.661, -2.901, 10.614], [-6.063, -8.967, 10.642], [-3.036, -8.958, 10.643], [-4.419, -2.929, 10.739], [-2.882, -0.621, 11.624], [-6.026, -0.244, 11.977], [-3.045, -2.418, 12.008], [-1.514, -7.176, 12.025], [-4.559, -7.094, 12.11], [-6.062, -8.54, 12.515], [-3.049, -8.551, 12.512], [-4.556, -9.686, 12.758], [-1.511, -9.792, 12.774], [-2.54, -4.233, 12.839], [-1.365, -2.165, 13.233], [-4.371, -1.908, 13.393], [-5.972, -1.024, 13.62], [-1.621, -3.97, 14.418], [-0.047, -8.345, 14.642], [-3.046, -8.361, 14.683], [-0.098, -5.346, 14.844], [-0.181, -11.703, 14.822], [-3.024, -5.461, 14.977], [-4.605, -6.773, 14.876], [-1.602, -10.079, 14.902], [-3.03, -11.362, 14.988], [-0.13, -2.565, 15.191], [-2.835, -2.807, 15.31], [-3.205, -5.525, 16.968], [-6.059, -2.342, 17.057], [-3.052, -11.54, 16.91], [-6.07, -8.405, 16.77], [-3.18, -8.402, 16.804], [-6.048, -5.508, 16.918], [-3.119, -2.335, 17.098], [-6.217, -11.493, 16.914], [-1.582, -6.966, 16.942], [-4.614, -3.935, 17.118], [-1.575, -0.826, 17.026], [-4.631, -10.006, 16.908], [-3.093, -5.45, 19.077], [-6.142, -2.324, 19.178], [-3.15, -11.497, 19.065], [-6.155, -8.484, 18.962], [-3.112, -8.488, 18.982], [-6.165, -5.451, 19.042], [-3.102, -2.318, 19.195], [-6.121, -11.511, 19.037], [-4.635, -6.983, 18.914], [-1.576, -3.872, 19.11], [-4.62, -0.798, 18.997], [-1.593, -10.013, 19.049], [-3.046, -5.367, 21.167], [-6.24, -2.462, 21.229], [-3.01, -11.444, 21.134], [-6.198, -8.527, 21.145], [-3.052, -8.53, 21.151], [-6.192, -5.371, 21.161], [-3.002, -2.465, 21.241], [-6.241, -11.443, 21.125], [-1.584, -6.957, 21.093], [-4.623, -3.896, 21.154], [-1.585, -0.822, 21.192], [-4.629, -10.004, 21.131], [-3.113, -5.457, 23.25], [-6.142, -2.391, 23.332], [-3.106, -11.538, 23.214], [-6.14, -8.481, 23.231], [-3.105, -8.483, 23.236], [-6.129, -5.456, 23.242], [-3.102, -2.391, 23.339], [-6.143, -11.542, 23.207], [-4.621, -6.833, 23.19], [-1.578, -4.05, 23.137], [-4.622, -0.821, 23.331], [-1.582, -9.968, 23.163]]}, "structure_relaxed_in_r2scan": {"lattice_angstrom": [[-6.077, 0.0, 0.0], [0.0, -12.256, 0.0], [-1.571, 4.232, 40.948]], "species": ["O", "O", "O", "Nb", "Nb", "Nb", "Nb", "Nb", "Nb", "O", "O", "O", "Nb", "O", "O", "Nb", "O", "O", "O", "O", "Nb", "O", "O", "Nb", "Nb", "Nb", "O", "O", "O", "O", "O", "O", "O", "O", "Ga", "Ga", "O", "Ga", "O", "Ga", "Ga", "O", "O", "Ga", "Ga", "Ga", "O", "O", "O", "O", "O", "O", "O", "O", "Ga", "Ga", "Ga", "Ga", "O", "O", "O", "O", "Ga", "Ga", "Ga", "Ga", "O", "O", "O", "O", "O", "O", "O", "O", "Ga", "Ga", "Ga", "Ga", "O", "O", "O", "O", "Ga", "Ga", "Ga", "Ga", "O", "O", "O", "O", "O", "O", "O", "O", "Ga", "Ga", "Ga", "Ga", "O", "O", "O", "O", "Ga", "Ga", "Ga", "Ga", "O", "O", "O", "O", "O", "O", "O", "O", "Ga", "Ga", "Ga", "Ga", "O", "O", "O", "O", "Ga", "Ga", "Ga", "Ga", "O", "O", "O", "O", "O", "O", "O", "O", "Ga", "Ga", "Ga", "Ga", "O", "O", "O", "O", "Ga", "Ga", "Ga", "Ga", "O", "O", "O", "O", "O", "O", "O", "O", "Ga", "Ga", "Ga", "Ga", "O", "O", "O", "O", "Ga", "Ga", "Ga", "Ga", "O", "O", "O", "O", "O", "O", "O", "O", "Ga", "Ga", "Ga", "Ga", "O", "O", "Ga", "O", "Ga", "O", "Ga", "Ga", "O", "O", "O", "O", "O", "O", "Nb", "O", "O", "Nb", "Nb", "O", "O", "O", "O", "O", "Nb", "Nb", "O", "O", "O", "O", "O", "Nb", "Nb", "O", "O", "O", "Nb", "Nb", "Nb", "Nb", "Nb", "Nb", "Nb", "Nb", "O", "O", "O", "O", "O", "O", "O", "O", "O", "O", "O", "O", "Nb", "Nb", "Nb", "Nb", "Nb", "Nb", "Nb", "Nb", "Nb", "Nb", "Nb", "Nb", "O", "O", "O", "O", "O", "O", "O", "O", "O", "O", "O", "O", "Nb", "Nb", "Nb", "Nb"], "cartesian_positions_angstrom": [[-3.036, -11.601, -15.792], [-3.035, -2.147, -15.723], [-6.074, -5.102, -15.668], [-1.537, -3.633, -15.621], [-4.537, -3.628, -15.623], [-4.411, -6.468, -15.595], [-1.665, -6.469, -15.599], [-1.431, -0.74, -15.623], [-4.639, -0.742, -15.626], [-6.07, -11.497, -15.593], [-6.072, -8.092, -15.648], [-3.039, -7.917, -15.142], [-6.074, -9.79, -14.742], [-1.564, -9.683, -13.758], [-4.509, -9.686, -13.757], [-3.038, -4.95, -13.56], [-4.606, -3.62, -13.563], [-1.468, -3.622, -13.558], [-1.617, -0.691, -13.582], [-4.458, -0.695, -13.585], [-6.078, -2.196, -13.558], [-4.564, -6.522, -13.526], [-1.513, -6.525, -13.527], [-3.036, -8.466, -13.232], [-6.076, -7.031, -12.243], [-3.039, -0.596, -12.232], [-1.574, -8.171, -11.712], [-4.501, -8.171, -11.713], [-6.076, -1.743, -11.58], [-3.038, -2.289, -11.666], [-1.764, -12.06, -10.875], [-4.314, -12.061, -10.876], [-6.076, -5.996, -10.735], [-3.038, -5.817, -10.712], [-6.076, -2.776, -10.115], [-1.49, -8.997, -10.045], [-6.076, -10.076, -10.059], [-4.587, -8.996, -10.046], [-3.038, -9.892, -9.859], [-3.038, -2.918, -9.938], [-6.077, -12.112, -10.249], [-4.612, -3.804, -9.822], [-1.464, -3.804, -9.822], [-4.472, -5.693, -9.52], [-1.604, -5.693, -9.52], [-3.039, -11.746, -9.363], [-6.076, -1.318, -8.917], [-1.5, -7.584, -8.827], [-4.577, -7.584, -8.828], [-3.038, -1.455, -8.81], [-6.076, -5.521, -8.143], [-4.473, -11.627, -8.075], [-1.604, -11.627, -8.075], [-3.038, -5.514, -8.044], [-6.076, -7.384, -7.419], [-4.566, -1.202, -7.425], [-1.511, -1.202, -7.425], [-3.038, -7.394, -7.373], [-0.0, -9.314, -7.157], [-3.038, -9.285, -7.093], [-4.568, -3.154, -7.13], [-1.508, -3.153, -7.129], [-0.0, -4.172, -6.832], [-1.521, -10.303, -6.806], [-4.556, -10.303, -6.806], [-3.038, -4.117, -6.78], [-4.568, -7.033, -6.254], [-3.038, -0.939, -6.247], [-1.508, -7.033, -6.254], [0.0, -0.898, -6.262], [-4.561, -10.75, -5.025], [-3.038, -4.628, -5.024], [-1.516, -10.75, -5.025], [0.0, -4.626, -5.044], [-4.557, -7.505, -4.484], [-3.038, -1.377, -4.484], [-1.519, -7.505, -4.484], [0.0, -1.377, -4.484], [-4.557, -2.371, -4.196], [-3.038, -8.498, -4.196], [-1.519, -2.371, -4.196], [0.0, -8.498, -4.196], [-4.557, -4.28, -3.866], [-3.038, -10.408, -3.866], [-1.519, -4.28, -3.866], [0.0, -10.408, -3.866], [-4.557, -6.171, -3.178], [-3.038, -0.043, -3.178], [-1.519, -6.171, -3.178], [0.0, -0.043, -3.178], [-4.557, -10.242, -2.462], [-3.038, -4.115, -2.462], [-1.519, -10.242, -2.462], [0.0, -4.115, -2.462], [-4.557, -12.133, -1.775], [-3.038, -6.005, -1.775], [-1.519, -12.133, -1.775], [0.0, -6.005, -1.775], [-4.557, -1.787, -1.445], [-3.038, -7.915, -1.445], [-1.519, -1.787, -1.445], [0.0, -7.915, -1.445], [-4.557, -8.908, -1.156], [-3.038, -2.78, -1.156], [-1.519, -8.908, -1.156], [0.0, -2.78, -1.156], [-4.557, -5.652, -0.616], [-3.038, -11.78, -0.616], [-1.519, -5.652, -0.616], [0.0, -11.78, -0.616], [-4.557, -9.376, 0.616], [-3.038, -3.248, 0.616], [-1.519, -9.376, 0.616], [0.0, -3.248, 0.616], [-4.557, -6.119, 1.156], [-3.038, -12.247, 1.156], [-1.519, -6.119, 1.156], [0.0, -12.247, 1.156], [-4.557, -0.985, 1.445], [-3.038, -7.113, 1.445], [-1.519, -0.985, 1.445], [0.0, -7.113, 1.445], [-4.557, -2.894, 1.775], [-3.038, -9.022, 1.775], [-1.519, -2.894, 1.775], [0.0, -9.022, 1.775], [-4.557, -4.785, 2.462], [-3.038, -10.913, 2.462], [-1.519, -4.785, 2.462], [0.0, -10.913, 2.462], [-4.557, -8.857, 3.178], [-3.038, -2.729, 3.178], [-1.519, -8.857, 3.178], [0.0, -2.729, 3.178], [-4.557, -10.747, 3.866], [-3.038, -4.619, 3.866], [-1.519, -10.747, 3.866], [0.0, -4.619, 3.866], [-4.557, -0.401, 4.196], [-3.038, -6.529, 4.196], [-1.519, -0.401, 4.196], [0.0, -6.529, 4.196], [-4.557, -7.522, 4.484], [-3.038, -1.394, 4.484], [-1.519, -7.522, 4.484], [0.0, -1.394, 4.484], [-4.561, -4.263, 5.018], [-3.037, -10.39, 5.022], [-1.515, -4.266, 5.013], [-0.001, -10.387, 5.02], [-4.551, -7.973, 6.259], [-3.047, -1.889, 6.242], [-1.522, -7.961, 6.269], [0.005, -1.844, 6.28], [-1.507, -4.755, 6.772], [-4.566, -4.743, 6.78], [-3.038, -10.851, 6.797], [-0.002, -10.851, 6.795], [-1.517, -11.848, 7.091], [-4.56, -11.839, 7.095], [-6.072, -5.717, 7.123], [-3.038, -5.7, 7.112], [-1.529, -1.51, 7.419], [-3.037, -7.608, 7.438], [-6.074, -7.622, 7.428], [-4.554, -1.497, 7.437], [-6.072, -9.508, 8.084], [-3.032, -9.508, 8.092], [-1.497, -3.427, 8.065], [-4.576, -3.44, 8.113], [-3.04, -1.322, 8.738], [-1.504, -7.426, 8.849], [-4.568, -7.435, 8.8], [-6.062, -1.355, 8.926], [-3.023, -3.397, 9.301], [-1.509, -9.313, 9.504], [-4.555, -9.335, 9.489], [-0.011, -3.229, 9.674], [-1.49, -11.199, 9.829], [-4.539, -11.222, 9.854], [-3.007, -12.206, 10.026], [-3.032, -5.256, 9.964], [-6.064, -12.188, 10.172], [-0.017, -5.163, 10.114], [-4.573, -6.203, 10.221], [-1.52, -6.226, 10.331], [-1.672, -2.949, 10.58], [-6.06, -8.92, 10.621], [-3.045, -8.908, 10.62], [-4.407, -2.982, 10.678], [-2.877, -0.701, 11.651], [-6.046, -0.319, 11.961], [-3.054, -2.523, 12.045], [-1.51, -7.126, 12.004], [-4.562, -7.033, 11.912], [-6.02, -8.426, 12.578], [-3.118, -8.434, 12.569], [-4.564, -9.665, 12.648], [-1.532, -9.64, 12.859], [-2.624, -4.301, 12.855], [-1.365, -2.271, 13.179], [-4.437, -2.03, 13.326], [-6.01, -1.111, 13.599], [-1.637, -4.079, 14.469], [-0.022, -8.464, 14.719], [-3.076, -8.485, 14.739], [-0.07, -5.458, 14.814], [-0.22, -11.798, 14.798], [-3.054, -5.592, 14.943], [-4.609, -6.938, 14.708], [-1.626, -10.202, 14.877], [-3.01, -11.489, 14.967], [-0.151, -2.644, 15.152], [-2.876, -2.798, 15.199], [-3.066, -5.558, 16.929], [-6.108, -2.529, 17.031], [-3.017, -11.637, 16.92], [-6.127, -8.611, 16.784], [-3.075, -8.61, 16.809], [-6.13, -5.546, 16.886], [-3.052, -2.52, 17.032], [-6.206, -11.601, 16.905], [-1.555, -7.088, 16.879], [-4.595, -4.049, 17.02], [-1.563, -0.944, 16.994], [-4.622, -10.13, 16.87], [-3.067, -5.555, 19.046], [-6.124, -2.481, 19.131], [-3.112, -11.652, 19.046], [-6.132, -8.601, 18.967], [-3.076, -8.61, 18.973], [-6.123, -5.546, 19.013], [-3.08, -2.483, 19.135], [-6.117, -11.66, 19.005], [-4.608, -7.096, 18.958], [-1.554, -4.017, 18.996], [-4.598, -0.967, 19.01], [-1.561, -10.127, 18.94], [-3.097, -5.555, 21.134], [-6.133, -2.492, 21.193], [-3.084, -11.66, 21.099], [-6.087, -8.568, 21.12], [-3.123, -8.57, 21.126], [-6.116, -5.562, 21.126], [-3.075, -2.492, 21.196], [-6.134, -11.668, 21.094], [-1.568, -7.086, 21.064], [-4.605, -4.011, 21.09], [-1.568, -0.946, 21.119], [-4.608, -10.122, 21.084], [-3.089, -5.547, 23.203], [-6.155, -2.492, 23.269], [-3.094, -11.648, 23.188], [-6.111, -8.606, 23.195], [-3.098, -8.604, 23.198], [-6.118, -5.549, 23.192], [-3.059, -2.495, 23.27], [-6.121, -11.651, 23.18], [-4.604, -6.949, 23.13], [-1.568, -4.121, 23.072], [-4.606, -0.946, 23.205], [-1.566, -10.085, 23.172]]}}], "notes_on_the_results": {"notes": ["at electron barriers under 0.31 eV the Fermi level is inside r²SCAN's own conduction band, whose electrons may hold the barrier up", "in its cell the two crystals have mixed, so the interface isn't abrupt: the barrier there is that of the mixed layer found, and not of the contact's own crystal and face, and the interface energy includes the heat of that reaction, as far as this thin cell and short search let it go", "the search could add or remove atoms at the chemical potentials given, as if from a reservoir, and the interface energy includes what that gained; had the two crystals been their only source, with pure elements left over, the same cells would give 0.74 J/m², or less if those elements reacted in turn", "the valence edge is the highest level on the k-mesh, without spin–orbit coupling, so the gap and the hole barrier may be a little over this method's converged values"]}, "run_times": ["structure search with the learned potential PET-MAD, 4 runs (248 to 262 atoms): 882 to 1,040 s each on 16 vCPUs (Intel Xeon).", "r²SCAN relaxation (262 atoms): 1,239 s on 16 vCPUs (AMD EPYC).", "r²SCAN single point (262 atoms): 888 s on 16 vCPUs (AMD EPYC)."]}